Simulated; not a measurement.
{"formula": "TiTeSe", "space_group": "P2/m", "property": "Bader charges", "method": {"name": "r²SCAN+rVV10, with Bader's analysis of the density", "program": "our DFT code", "known_error": "In our tests on over 100 crystals, our DFT code's and VASP's mean charges of an element differed by 0.01 e in the median, and by about 0.3 e at most, in perchlorates, where our DFT code's match a calculation with all the electrons."}, "notes": ["Sites are numbered by element in the order of the structure's list, and are given only where an element's atoms differ by 0.05 e or more.", "A Bader charge is not an oxidation state: in a salt it's usually smaller, and in an alloy it also counts how the atoms share the space.", "Our own script averages the atoms' charges, and gives any maximum of the density on a bond between two like atoms of a non-metal or metalloid to those atoms.", "Electrons between the atoms, as in an electride, count as an atom's unless the density has a maximum there.", "The values leave out spin–orbit coupling."], "values": {"mean_charges_e": {"Ti": 1.59, "Te": -0.66, "Se": -0.93}, "charges_of_unlike_sites_e": {"Ti1": 1.64, "Ti2": 1.54}, "mean_basin_volumes_Å3": {"Ti": 10.2, "Te": 35.1, "Se": 29.2}}, "structure": {"cell": {"a": 6.34, "b": 3.62, "c": 6.501, "beta": 92.4}, "sites": [["Ti", "1a", 0, 0, 0], ["Ti", "1e", 0.5, 0.5, 0], ["Te", "2m", 0.3206, 0, 0.7246], ["Se", "2n", 0.1777, 0.5, 0.2244]], "relaxed_in": "r²SCAN+rVV10", "starting_structure": "a calculated one from the Open Quantum Materials Database"}, "ground_state": {"method": "r²SCAN+rVV10", "program": "our DFT code", "energy_above_hull_meV_per_atom": 15, "magnetic_order": "none"}, "notes_on_the_results": {"notes": ["The remaining notes are on the crystal's structure and ground state.", "The crystal lies 15 meV per atom above another structure of this formula, one from the Materials Project in space group P3m1."]}, "run_times": {"this_property": ["Our DFT code, r²SCAN+rVV10 single point with Bader charges (6 atoms, 576 k-points): 7 s on 16 vCPUs (AMD EPYC)."]}}